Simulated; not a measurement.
{"formula": "LaCu7O12", "space_group": "Im-3", "property": "magnetic ordering temperature, exchange couplings and magnons", "method": {"name": "r²SCAN linear response, with a classical Monte Carlo", "program": "The DFT code and UppASD 6.0.2", "known_error": "On insulators it came within a fifth of the measured ordering temperature for 10 of 16 in our first test, but within a quarter for only 3 of 11 in a second, where it gave 0.5 to 5 times the measured one."}, "notes": ["The spins are turned slightly, with all the electrons free to relax, and the energy is mapped on E = −Σ J e·e over pairs of unit vectors, so a positive J favours parallel spins.", "The magnons are from linear spin-wave theory without anisotropy.", "The response is on a k-mesh of 125 points, with 412 empty bands and a smearing of 0.05 eV.", "The Curie–Weiss temperature is much rougher than an ordering temperature, and can have the wrong sign where couplings compete.", "A coupling's neighbours are the number of such pairs that an atom of its first site has, on average.", "With the same couplings, quantum spins S would have mean-field and Curie–Weiss temperatures (S + 1)/S times as large as these classical ones.", "On Cu, r²SCAN's magnons are probably too high, as Sr₂CuO₂Cl₂'s are by over half.", "An element's sites are numbered as they come in the structure.", "The remaining notes are on the crystal's structure and ground state.", "r²SCAN can choose the wrong magnetic order, or give one to a crystal that really has none."], "caution": "The crystal's structure or ground state is in some doubt; see the notes after the results.", "structure": {"cell": {"a": 7.291}, "sites": [["La", "2a", 0, 0, 0], ["Cu", "6b", 0, 0.5, 0.5], ["Cu", "8c", 0.25, 0.25, 0.25], ["O", "24g", 0, 0.1723, 0.3132]], "relaxed_in": "r²SCAN", "starting_structure": "a calculated one from the Alexandria database"}, "values": {"neel_temperature_K": 470, "mean_field_temperature_K": 654, "curie_weiss_temperature_K": -681, "model_keeps_the_order": true, "magnon_bandwidth_meV": 344, "fastest_magnon_speed_km_per_s": 110, "mean_spins_with_what_they_induce_μB": {"Cu2": 1.13}, "chief_couplings": [{"pair": "Cu2–Cu2", "distance_Å": 3.65, "neighbours": 6, "spins": "opposed", "J_meV": -28.8}, {"pair": "Cu2–Cu2", "distance_Å": 5.16, "neighbours": 6, "spins": "parallel", "J_meV": -2.5}, {"pair": "Cu2–Cu2", "distance_Å": 5.16, "neighbours": 6, "spins": "parallel", "J_meV": -1.7}, {"pair": "Cu2–Cu2", "distance_Å": 7.29, "neighbours": 6, "spins": "parallel", "J_meV": 3.9}]}, "ground_state": {"method": "r²SCAN", "program": "dft", "energy_above_hull_meV_per_atom": 4, "magnetic_order": "antiferromagnetic"}, "notes_on_the_results": {"notes": ["In this calculation it is an insulator.", "All of one atom's couplings add up to: Cu2 +169 meV. In such a sum each counts as positive where it favours this order. The model fades them out between 7 and 14 Å, and each sum is of the faded ones, though the chief couplings are given whole. In the model, parallel spins lie 173 meV per spin above this order, with the structure held.", "In the model this order is stable against every small turn, so no spiral, canting or other order lies lower.", "The remaining notes are on the crystal's structure and ground state.", "Without a U, the gap in r²SCAN of a compound with moments on an open d shell can be several times too narrow."]}, "run_times": {"this_property": ["r²SCAN single point (40 atoms, 54 k-points, spin-polarised, light settings): 10 s on 16 vCPUs (AMD EPYC).", "r²SCAN single point with exchange couplings (40 atoms, 5×5×5 k-mesh, spin-polarised): 16 min on 16 vCPUs (AMD EPYC).", "UppASD, classical Heisenberg Monte Carlo temperature scan with the model's ground state and spin waves (8 spins and 1,000 couplings per cell, supercells of some thousands of spins): 25 s on 16 vCPUs (AMD EPYC).", "Together these used 4.3 vCPU-hours."]}}